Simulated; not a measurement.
{"formula": "NbPdSe5", "space_group": "Cmcm", "property": "relaxed structure and formation energy", "method": {"name": "r²SCAN+rVV10", "program": "dft", "known_error": "On layered crystals in our tests, it missed measured formation enthalpies by 0.08 eV per atom and volumes by 1.9% on average. Its competing phases and elements may have used any of our builds. Put on one zero, their energies agreed within 0.13 meV per atom in nine of ten, but about one magnetic run in fifty ended in another state."}, "notes": ["The hull is built from a list of measured and predicted phases of these elements, in the same method. Most of those were relaxed by a learned potential and then loosely by DFT, which in a few left the potential's cell as it was.", "In our tests the cohesive energies of 22 transition metals missed by 0.4 eV per atom on average, and a compound carries its elements' errors in proportion.", "The states at the Fermi level are averaged over about 0.1 eV.", "A label such as Se1 counts that element's sites, in the structure's order.", "The formation energy is relative to fcc Pd (ferromagnetic in r²SCAN+rVV10, unlike the real metal; the moments lower that metal by about 10 meV per Pd atom), bcc Nb and trigonal Se."], "values": {"formation_energy_eV_per_atom": -0.583, "energy_above_hull_meV_per_atom": 15, "cohesive_energy_eV_per_atom": 4.12, "band_gap_eV": 0.0, "states_at_fermi_level_per_eV_per_atom": 0.21, "unenhanced_sommerfeld_coefficient_mJ_per_K2_per_mol_of_atoms": 0.49, "density_g_per_cm3": 6.26, "volume_Å3_per_atom": 22.51, "magnetic_order": "none", "dimensions_of_bonding": 2, "is_polar": false, "nearest_neighbours_Å": {"Pd–Se": 2.5, "Nb–Se": 2.63}, "neighbours": {"Pd": "6 Se (2 at 2.50 and 4 at 2.52 Å) [PdSe₆ octahedron, angles 84 to 96°]", "Nb": "8 Se (2 at 2.63, 4 at 2.65 and 2 at 2.73 Å)", "Se1": "2 Nb at 2.63 Å (83° apart) and 4 Se at 3.03 Å", "Se2": "1 Pd at 2.50 Å, 2 Nb at 2.65 Å and 1 Se at 2.88 Å", "Se3": "2 Pd at 2.52 Å, 1 Nb at 2.73 Å and 2 Se at 3.03 Å"}, "shortest_distances_of_other_pairs_Å": {"Pd–Pd": 3.49, "Nb–Nb": 3.49, "Pd–Nb": 3.97}, "lowest_mixture_of_other_formulas": [{"formula": "Nb2Se9", "space_group": "P-1", "share_of_atoms": 0.449, "formation_energy_eV_per_atom": -0.589, "structure_is_from": "the Materials Project"}, {"formula": "Nb2Pd3Se8", "space_group": "Pbam", "share_of_atoms": 0.398, "formation_energy_eV_per_atom": -0.716, "structure_is_from": "the Materials Project"}, {"formula": "PdSe2", "space_group": "P-3m1", "share_of_atoms": 0.153, "formation_energy_eV_per_atom": -0.323, "structure_is_by_analogy": true}], "energy_above_that_mixture_meV_per_atom": 15}, "structure": {"cell": {"a": 3.486, "b": 12.677, "c": 14.263}, "sites": [["Pd", "4a", 0, 0, 0], ["Nb", "4c", 0, 0.4951, 0.25], ["Se", "4c", 0, 0.8402, 0.25], ["Se", "8f", 0, 0.1038, 0.1489], ["Se", "8f", 0, 0.391, 0.0826]], "relaxed_in": "r²SCAN+rVV10", "before_relaxation": {"source": "a guess, made by putting other elements into a known structure and scaling its cell", "space_group": "Cmcm", "cell": {"a": 3.494, "b": 13.018, "c": 14.266}, "sites": [["Pd", "4a", 0, 0, 0], ["Nb", "4c", 0, 0.4913, 0.25], ["Se", "4c", 0, 0.8352, 0.25], ["Se", "8f", 0, 0.0989, 0.1438], ["Se", "8f", 0, 0.3996, 0.0748]]}}, "notes_on_the_results": {"notes": ["DFT reaches this structure both by itself and after a learned potential has taken the relaxation's first steps. No distortion of lower symmetry was looked for, except any that an order of spins or orbitals brings, so the crystal may be unstable against one.", "Through its 6 Se, Pd shares edges with 2 Pd and 4 Nb. Through its 8 Se, Nb shares faces with 2 Nb, and edges with 4 Pd.", "The strongest bonds, judged by their lengths, form layers, and the shortest contact between those is Se–Se at 3.75 Å.", "The PdSe₂ in the mixture lies 9 meV per atom below a measured form, which is in space group Pbca (COD 1539273).", "Another structure of this formula, one built by analogy in space group Pnma, lies 1 meV per atom below the crystal, which counts as a tie, and its volume is about 3% smaller.", "No lower state came from starting with parallel spins.", "Its electrons could fill whole bands, but these overlap the next by at least 1.68 eV."]}, "run_times": {"relaxation_and_ground_state": ["The learned potential PET-MAD, first guess at the structure, which DFT may not use (14 atoms): 18 s on 4 vCPUs (Intel Xeon).", "r²SCAN+rVV10 single point, 2 runs (14 atoms, 40 k-points, spin-polarised): 23 s each on 4 vCPUs (AMD EPYC).", "r²SCAN+rVV10 single point, 3 runs (14 atoms, 180 k-points, light settings): from 7 s to 12 s (spin-polarised) on 16 vCPUs (AMD EPYC), summing to 30 s.", "r²SCAN+rVV10 relaxation, 4 runs (14 atoms): from 11 s (54 k-points, 5 steps) to 32 s (225 k-points, 8 steps) on 16 vCPUs (AMD EPYC), summing to 76 s.", "r²SCAN+rVV10 single point with band energies (14 atoms, 160 k-points, bands at 152 k-points): 18 s on 16 vCPUs (AMD EPYC).", "Together these used 37 vCPU-minutes."]}}